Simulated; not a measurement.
{"what": "The least recoil energy that knocks Cl off a surface, as in sputtering and in the ion step of plasma atomic layer etching", "surface": "bare TiN(100), then modified (added Cl: 4 in the cell, or 5.6 per nm²)", "kick": "It's given to the Cl atom, along the outward normal.", "series": "Other records change the material, its ending, the modifier, its coverage, the kicked atoms or the angle.", "method": "Born–Oppenheimer molecular dynamics in plane-wave PAW DFT, with r²SCAN in VASP, a cutoff of 400 eV and no dipole correction. It has a shifted 2×2 mesh, Gaussian smearing of 0.2 eV, whose free energy it follows, and the PAW files Cl, N and Ti_pv.", "search": "The kicked atoms are given one common velocity, and the rest start still, at 0 K. Velocity Verlet moves them on VASP's forces, with no thermostat and a time step that keeps each move under about 0.1 Å. As bonds stretch, the electrons are solved again from spin-polarised starts, and a lower state is taken. A trial near the threshold then goes back to about where that state became the lower. The energy that it still gains is added to the outward motion of the kicked atoms and their ligands. A trial ends once the leading atom has turned back, or has come clear, with whatever it carries, by 2.5 Å more than the covalent radii's sum and at least 4 Å, or by 0.8 Å less once it's over the whole slab and pulled by under 0.2 eV/Å. One that does neither in 1.6 ps or 700 steps, or that nears the slab's next image, counts as not leaving. One that is clear counts as leaving if it has energy to spare. That is its kinetic energy along the normal, less the binding that remains and the numerical drift of the total energy, of which a hot molecule, or one with atoms that weren't kicked, is charged only its rise's share. The binding comes from the slab and the fragment calculated apart, each neutral and as it stands. Kicks are tried until one that takes it off and one that doesn't lie within 6%. That assumes that a stronger kick never does less, which can fail where the atom runs into others or can take them with it. Where that seemed likely, a weaker kick was tried too.", "limits": "This is one site and one direction, and counts only the first flight. What leaves is taken to be neutral, and the electrons stay in their lowest state that was found. Their total spin is free to change, which a real flight may be too quick for, and would then cost more. There are no vibrations, which would spread the threshold, and no spin–orbit coupling, which would lower it for a heavy open-shell atom. It isn't the ion energy at which sputtering begins, since an ion passes on only part of its energy, and that has to be turned outwards.", "check_against_measurements": "Three thresholds in r²SCAN were checked against electron-beam damage. A threshold's largest part is the energy to free an atom, which was checked by 24 elements' cohesive energies, without zero-point or spin–orbit terms. In r²SCAN those are a mean of 0.36 eV (6%) off, and the differences between elements 0.51 eV (25%), of which 94% have the right sign. The three thresholds meet the marks that were set beforehand, and those differences miss theirs, of 20%. Neither check has a surface of this sort, so it's unchecked.", "slab": "Ti₃₂Cl₄N₃₂, over 71 Å². The slab was cut from the bulk crystal, with 4 atomic layers. The lowest 2 are held at the bulk's places. The modified layer is the lowest, in r²SCAN+rVV10 in our DFT code, of those that learned potentials proposed after 6,511 trial structures. A plasma leaves a layer that is less ordered, and often thicker. Its lattice is r²SCAN+rVV10's, from our DFT code. Its free atoms were relaxed in r²SCAN in VASP, to a largest force of 0.04 eV/Å.", "threshold_in_r²SCAN": {"eV": 4.22, "between_eV": [4.009, 4.23], "found": "where the spare energy vanishes, by interpolation", "the_Cl_leaves_just_above_it_as": "Cl", "ratio_to_the_frozen_removal_energy": 1.0}, "doubts": ["Some of these results are doubtful; see the notes after them."], "the_kicked_atoms": {"about": "In r²SCAN, before the kick. Bonds are judged by distance, up to 1.25 times the covalent radii's sum, but none is counted between a compound's cations, and only one for an H on a non-metal. Bader's charges scatter by about 0.1 e between like atoms.", "kicked_mass_Da": 35.5, "depth_of_the_Cl_under_the_highest_atom_Å": 0.0, "bonds_to_the_rest_Å": {"Cl–Ti": [2.25]}, "Bader_charges_e": {"the_kicked_Cl": -0.57, "mean_of_the_atoms_that_hold_it": {"Ti": 1.93}}}, "frozen_removal_energy": {"about": "The energy to take the kicked atoms far away with every atom frozen, theirs and the slab's, as single points on the r²SCAN structure. The slab and the free atoms are each neutral, and each the lowest that a few starting spins led to. The other methods start from r²SCAN's electronic states, and only rVV10 has long-range dispersion. Nothing relaxes, so it's more than a desorption energy.", "eV": {"r²SCAN": 4.24, "r²SCAN+rVV10": 4.4, "PBEsol": 4.27, "RPBE": 3.77}, "the_methods": "agree that it costs energy", "spread_eV": 0.64, "spread_%_of_r²SCAN's": 15.0, "moments_in_r²SCAN_μB": {"free Cl": 1, "the slab that is left": 0.0}}, "trials_in_r²SCAN": [{"kick_eV": 4.009, "outcome": "Cl comes clear, but would fall back", "after_fs": 104, "steps_calculated": 43, "highest_rise_Å": 2.6, "kinetic_energy_along_the_normal_eV": 0.38, "binding_that_remains_eV": 0.64, "spare_eV": -0.2, "gained_by_changes_of_spin_state_eV": 0.04, "drift_of_the_total_energy_%_of_the_kick": -1.4}, {"kick_eV": 4.23, "outcome": "Cl leaves", "after_fs": 92, "steps_calculated": 36, "highest_rise_Å": 2.6, "kinetic_energy_along_the_normal_eV": 0.58, "binding_that_remains_eV": 0.63, "spare_eV": 0.01, "gained_by_changes_of_spin_state_eV": 0.01, "drift_of_the_total_energy_%_of_the_kick": -1.3}, {"kick_eV": 4.463, "outcome": "Cl leaves", "after_fs": 88, "steps_calculated": 35, "highest_rise_Å": 2.69, "kinetic_energy_along_the_normal_eV": 0.8, "binding_that_remains_eV": 0.62, "spare_eV": 0.24, "gained_by_changes_of_spin_state_eV": 0.01, "drift_of_the_total_energy_%_of_the_kick": -1.3}, {"kick_eV": 6.232, "outcome": "Cl leaves", "after_fs": 61, "steps_calculated": 31, "highest_rise_Å": 2.76, "kinetic_energy_along_the_normal_eV": 2.5, "binding_that_remains_eV": 0.66, "spare_eV": 1.93, "drift_of_the_total_energy_%_of_the_kick": -1.5}], "the_slowest_flight_that_left": {"about": "In r²SCAN, after the kick of 4.23 eV. The rise, the kinetic energy and the pull are along the normal, for the centre of mass of the kicked atoms with any ligands that hung on them, less any that have broken away. Their moment is that within the PAW spheres, which hold only part of it.", "columns": ["fs", "rise_Å", "kinetic_energy_eV", "the_cell's_potential_energy_eV", "pull_back_eV_per_Å", "moment_μB"], "rows": [[12.9, 0.59, 3.21, 1.0, 2.4, 0.0], [24.48, 1.03, 2.22, 1.94, 2.03, 0.0], [40.99, 1.54, 1.34, 2.82, 1.39, 0.0], [60.64, 2.0, 0.84, 3.23, 0.74, 0.22], [88.71, 2.55, 0.59, 3.09, 0.21, 0.36]], "hardest_pull_eV_per_Å": 2.4, "at_a_rise_of_Å": 0.59, "as_Cl_comes_clear": {"angle_from_the_normal_deg": 0, "kinetic_energy_of_its_sideways_motion_eV": 0.0, "kinetic_energy_of_the_slab_eV": 0.48, "largest_move_of_an_atom_of_the_slab_Å": 0.23}}, "least_energy_of_a_particle_that_could_give_the_kick": {"about": "By the kinematics of one elastic head-on collision, from the r²SCAN threshold. They hold only for one direct hit from behind the atom, as by an electron that has crossed a thin foil, and aren't thresholds for a plasma's ions.", "an_ion_eV": {"He": 11.6, "Ne": 4.56, "Ar": 4.24, "Kr": 5.05, "Xe": 6.3}, "an_electron_keV": 64.2}, "tests_of_the_method": {"The frozen removal energy in r²SCAN on a shifted 4×4 mesh": {"eV": 4.25, "difference_eV": 0.01, "difference_%": 0.2}}, "structure": {"about": "In Å, with atoms counted from 0.", "cell": [[8.449, 0.0, 0.0], [0.0, 8.449, 0.0], [0.0, 0.0, 22.8]], "symbols": ["Ti", "Ti", "Ti", "Ti", "Ti", "Ti", "Ti", "Ti", "N", "N", "N", "N", "N", "N", "N", "N", "Ti", "Ti", "Ti", "Ti", "Ti", "Ti", "Ti", "Ti", "N", "N", "N", "N", "N", "N", "N", "N", "Ti", "Ti", "Ti", "Ti", "Ti", "Ti", "Ti", "Ti", "N", "N", "N", "N", "N", "N", "N", "N", "Ti", "Ti", "Ti", "Ti", "Ti", "Ti", "Ti", "Ti", "N", "N", "N", "N", "N", "N", "N", "N", "Cl", "Cl", "Cl", "Cl"], "positions": [[2.112, 4.224, 2.0], [4.224, 6.336, 2.0], [2.112, 0.0, 2.0], [4.224, 2.112, 2.0], [6.336, 4.224, 2.0], [0.0, 6.336, 2.0], [6.336, 0.0, 2.0], [0.0, 2.112, 2.0], [4.224, 4.224, 2.0], [6.336, 6.336, 2.0], [4.224, 0.0, 2.0], [6.336, 2.112, 2.0], [0.0, 4.224, 2.0], [2.112, 6.336, 2.0], [0.0, 0.0, 2.0], [2.112, 2.112, 2.0], [4.224, 4.224, 4.112], [6.336, 6.336, 4.112], [4.224, 0.0, 4.112], [6.336, 2.112, 4.112], [0.0, 4.224, 4.112], [2.112, 6.336, 4.112], [0.0, 0.0, 4.112], [2.112, 2.112, 4.112], [6.336, 4.224, 4.112], [0.0, 6.336, 4.112], [6.336, 0.0, 4.112], [0.0, 2.112, 4.112], [2.112, 4.224, 4.112], [4.224, 6.336, 4.112], [2.112, 0.0, 4.112], [4.224, 2.112, 4.112], [6.337, 4.224, 6.298], [0.0, 6.337, 6.298], [6.337, 0.0, 6.298], [0.0, 2.112, 6.298], [2.112, 4.224, 6.298], [4.224, 6.337, 6.298], [2.112, 0.0, 6.298], [4.224, 2.112, 6.298], [0.0, 4.224, 6.292], [2.112, 6.337, 6.259], [0.0, 0.0, 6.292], [2.112, 2.112, 6.259], [4.224, 4.224, 6.292], [6.337, 6.337, 6.259], [4.224, 0.0, 6.292], [6.337, 2.112, 6.259], [0.0, 4.225, 8.604], [2.113, 6.337, 8.307], [0.0, 0.0, 8.604], [2.112, 2.112, 8.307], [4.224, 4.224, 8.604], [6.336, 6.336, 8.307], [4.225, 0.001, 8.604], [6.337, 2.113, 8.307], [2.112, 4.224, 8.375], [4.224, 6.337, 8.374], [2.112, 0.0, 8.374], [4.224, 2.112, 8.375], [6.337, 4.224, 8.374], [0.0, 6.337, 8.375], [6.337, 0.0, 8.375], [0.0, 2.112, 8.374], [4.225, 4.225, 10.85], [4.224, 8.449, 10.85], [0.0, 4.224, 10.85], [0.0, 0.0, 10.85]], "held_atoms": [0, 1, 2, 3, 4, 5, 6, 7, 8, 9, 10, 11, 12, 13, 14, 15, 16, 17, 18, 19, 20, 21, 22, 23, 24, 25, 26, 27, 28, 29, 30, 31], "kicked_atoms": [64], "direction_of_the_kick": [0, 0, 1], "moves_of_over_0.2_Å_by_the_end_of_the_trial_at_4.23_eV": {"Ti 52": [0.0, 0.0, -0.23], "Cl 64": [0.0, 0.0, 2.6]}}, "notes_on_the_results": {"doubts": ["At 4.009 eV much binding remained where the trajectory stopped, 0.64 eV (16% of the kick). That usually means that the fragment still shares charge with the slab, which r²SCAN exaggerates. Any further loss to the slab is neglected."]}, "run_times": ["r²SCAN relaxation in VASP (68 atoms): 3,320 s on 32 vCPUs (AMD EPYC).", "single point in VASP (r²SCAN), 8 runs (67 to 68 atoms): 409 to 1,271 s each on 32 vCPUs (AMD EPYC, Intel Xeon).", "single points of a free atom or molecule in VASP, in several spin states (r²SCAN) (1 atoms): 31 s on 16 vCPUs (AMD EPYC).", "a leg of a r²SCAN trajectory in VASP, 5 runs (68 atoms): 1,756 to 5,990 s each on 32 vCPUs (AMD EPYC, Intel Xeon).", "single points in VASP (r²SCAN, r²SCAN+rVV10, PBEsol, RPBE), 2 runs (67 to 68 atoms): 288 to 1,071 s each on 32 vCPUs (AMD EPYC).", "single points of a free atom or molecule in VASP, in several spin states (r²SCAN, r²SCAN+rVV10, PBEsol, RPBE) (1 atoms): 41 s on 16 vCPUs (AMD EPYC).", "r²SCAN single point in VASP, with Bader's charges by critic2 (68 atoms): 1,631 s on 32 vCPUs (AMD EPYC)."]}